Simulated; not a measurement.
{"formula": "CsRu(SO4)2", "space_group": "C2/m", "property": "magnetic ground state among collinear orders", "method": {"name": "r²SCAN", "program": "dft", "known_error": "On insulators without a U in our tests, it told rightly whether a magnet has a net moment or is an antiferromagnet in 124 of 135, missed measured ordered moments by 0.4 μB on average, and gave an order to 9 of 22 that really have none. Its competing phases and elements may have used any of our builds. Put on one zero, their energies agreed within 0.13 meV per atom in nine of ten, but about one magnetic run in fifty ended in another state."}, "notes": ["The moments are spins alone, and a site's is that within a sphere whose radius is about 0.4 of its atom's shortest bond. That holds only a third to three quarters of a 4d or 5d ion's spin."], "caution": "Some of these results are doubtful; see the notes after them.", "structure": {"cell": {"a": 8.177, "b": 5.218, "c": 8.652, "beta": 96.27}, "sites": [["Cs", "2a", 0, 0, 0], ["Ru", "2c", 0, 0, 0.5], ["S", "4i", 0.38, 0, 0.6783], ["O", "4i", 0.2536, 0, 0.5442], ["O", "4i", 0.3205, 0, 0.8299], ["O", "8j", 0.0098, 0.2696, 0.3318]], "relaxed_in": "r²SCAN", "starting_structure": "a calculated one from the Open Quantum Materials Database"}, "values": {"magnetic_order": "antiferromagnetic", "kind_of_order_is_decided_in_this_method": true, "net_moment_μB_per_formula_unit": 0.0, "site_moments_μB": {"Ru": [0.61, -0.61]}, "list_of_orders": [{"order": "spins opposed in half of the Ru–Ru pairs at 4.84 Å and all at 8.66 Å", "energy_meV_per_magnetic_atom": -18.6}, {"order": "the ground state's order (spins opposed in half of the Ru–Ru pairs at 4.84 Å and none at 8.66 Å)", "energy_meV_per_magnetic_atom": -18.6}, {"order": "spins opposed in all of the Ru–Ru pairs at 4.84 Å and all at 8.66 Å", "energy_meV_per_magnetic_atom": -0.9}, {"order": "spins opposed in all of the Ru–Ru pairs at 4.84 Å and none at 8.66 Å", "energy_meV_per_magnetic_atom": -0.9}, {"order": "parallel spins", "energy_meV_per_magnetic_atom": 0}]}, "ground_state": {"method": "r²SCAN", "program": "dft", "energy_above_hull_meV_per_atom": 0}, "notes_on_the_results": {"notes": ["By their coarse meshes of k-points, the list's energies can be several meV off.", "Spins are opposed in half of the Ru–Ru pairs at 4.85 Å and in all at 5.22 Å. The spins form alternating (110) layers, 4.4 Å apart.", "This is the lowest state found from seven collinear starts. The list's distances and energies, per Ru, are from rougher runs with fewer k-points, on the structure relaxed from parallel spins. With the two compared states relaxed and with the full k-points, this state lies 18.9 meV per Ru below parallel spins. The list leaves out further states, from 0.0 up.", "Without a U, the gap in r²SCAN of a compound with moments on an open d shell can be several times too narrow.", "The ground state leaves out spin–orbit coupling, which is strong on Ru, and can change or remove the moments, and with them the order and any gap."]}}